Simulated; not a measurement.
{"formula": "BiCrWO6", "space_group": "P4_2nm", "property": "band gap and magnetic moments under pressure", "method": {"name": "r²SCAN+U (U = 1 eV on Cr and 3 eV on W), from cells of slightly less and more volume with the shape and atoms relaxed, at 0 K", "program": "dft", "known_error": "In our tests of r²SCAN on nine mostly stiff crystals without moments, the gap's dE/d ln V was on average 1.0 eV from the measured one and its dE/dP 7 meV per GPa, though a soft crystal's error per GPa can be many times that, and those tests say nothing of a magnet's slopes."}, "notes": ["The slopes leave out spin–orbit coupling, which can change them.", "The remaining notes are on the crystal's structure and ground state.", "In our tests on oxides, the gap in r²SCAN with a U missed measured ones by 0.5 eV on average, and was about as often too wide as too narrow.", "With spin–orbit coupling a gap in r²SCAN+U is usually too narrow, so it needn't be nearer the real one than the gap without.", "r²SCAN+U can choose the wrong magnetic order, or give one to a crystal that really has none."], "caution": "Some of these results are doubtful; see the notes after them.", "values": {"gap_slope_with_pressure_meV_per_GPa": -9.1, "gap_slope_with_log_volume_eV": 1.65, "least_direct_gap_slope_with_log_volume_eV": null, "log_moment_slope_with_log_volume": 0.25, "hydrostatic_bulk_modulus_GPa": 181}, "structure": {"cell": {"a": 4.826, "c": 9.546}, "sites": [["Bi", "2a", 0, 0, 0], ["Cr", "2a", 0, 0, 0.3264], ["W", "2a", 0, 0, 0.6625], ["O", "4c", 0.1691, 0.1691, 0.4958], ["O", "4c", 0.2074, 0.2074, 0.7929], ["O", "4c", 0.2154, 0.2154, 0.1778]], "relaxed_in": "r²SCAN+U (U = 1 eV on Cr and 3 eV on W)", "starting_structure": "a calculated one from the Alexandria database"}, "ground_state": {"method": "r²SCAN+U", "program": "dft", "energy_above_hull_meV_per_atom": 111, "band_gap_eV": 2.28, "band_gap_with_spin_orbit_eV": 2.08, "magnetic_order": "antiferromagnetic"}, "notes_on_the_results": {"notes": ["With 2% less and more volume (steps of 0.02 in ln V), and the shape and atoms relaxed, in the same magnetic order, the pressure changes by +3.81 and −3.43 GPa, which is a bulk modulus of 181 GPa. Each 1% of volume changes a by 0.38% and c by 0.24%.", "The r²SCAN+U gap changes by −37 meV when squeezed and by +30 meV when stretched, so dE/d ln V is 1.65 eV and dE/dP is −9.1 meV per GPa.", "The least direct gap changes by −55 meV when squeezed and by +42 meV when stretched. Those make no single slope. The squeezed side alone gives a dE/d ln V of 2.77 eV and the stretched side 2.12, and neither counts as a result.", "The integral of the spin density's size, which is 0.35 μB per atom, changes by −0.49% when squeezed and by +0.53% when stretched, so d ln m/d ln V is 0.25.", "The remaining notes are on the crystal's structure and ground state.", "The ground state's band edges weren't searched for again with spin–orbit coupling, so its gap with that may be too wide."]}, "run_times": {"this_property": ["r²SCAN+U relaxation in a fixed cell, 5 runs (36 atoms, 100 k-points, spin-polarised): from 47 s (4 steps) to 86 s (5 steps) on 16 vCPUs (AMD EPYC), summing to 5.6 min.", "r²SCAN+U single point with band energies, 3 runs (36 atoms, 100 k-points, spin-polarised): from 35 s (bands at 20 k-points) to 51 s (bands at 34 k-points) on 16 vCPUs (AMD EPYC), summing to 2.2 min.", "Together these used 2.1 vCPU-hours."]}}